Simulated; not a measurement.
{"formula": "Hf3Co2Pd2As4", "space_group": "Pm", "property": "magnetic ground state among collinear orders", "method": {"name": "r²SCAN", "program": "dft", "known_error": "On metals of V to Ni other than oxides and halides in our tests, it told rightly whether a magnet has a net moment or is an antiferromagnet in 82 of 96, made strong magnets' net moments 14% too large on average, and gave moments to 13 of 22 that have no magnetic order. Its competing phases and elements may have used any of our builds. Put on one zero, their energies agreed within 0.13 meV per atom in nine of ten, but about one magnetic run in fifty ended in another state."}, "notes": ["The moments are spins alone, and a site's is that within a sphere whose radius is about 0.4 of its atom's shortest bond.", "A label such as Hf2 counts that element's sites, in the structure's order.", "The values with spin–orbit coupling rest on a further run, with no atom moved and the spins started along c. All the others leave it out.", "Moments that are too large can reverse the polarisation's sign, as they do in iron.", "r²SCAN puts the magnetic metals Cr, Fe and Co too low in energy beside many of their compounds, so one that has been made can seem unstable, most of all where that element is among its competing phases.", "In our tests r²SCAN made most magnetic metals' net moments too large, a few by over half. A weak moment can be several times too large, and even a large one may not be real."], "caution": "Some of these results are doubtful; see the notes after them.", "structure": {"cell": {"a": 6.49, "b": 3.879, "c": 7.324, "beta": 92.03}, "sites": [["Hf", "1a", 0, 0, 0], ["Hf", "1a", 0.4872, 0, 0.8623], ["Hf", "1b", 0.5469, 0.5, 0.475], ["Co", "1a", 0.395, 0, 0.224], ["Co", "1b", 0.6498, 0.5, 0.1147], ["Pd", "1a", 0.8748, 0, 0.6077], ["Pd", "1b", 0.1803, 0.5, 0.7373], ["As", "1a", 0.263, 0, 0.5226], ["As", "1a", 0.7596, 0, 0.2812], ["As", "1b", 0.279, 0.5, 0.0875], ["As", "1b", 0.7711, 0.5, 0.8124]], "relaxed_in": "r²SCAN", "starting_structure": "a calculated one from the Open Quantum Materials Database"}, "values": {"magnetic_order": "ferromagnetic", "kind_of_order_is_decided_in_this_method": false, "net_moment_μB_per_formula_unit": 1.5, "magnetisation_T": 0.095, "site_moments_μB": {"Hf2": -0.04, "Hf3": -0.03, "Co1": 0.75, "Co2": 0.91}, "spin_polarisation_at_fermi_level_percent": -65, "with_spin_orbit": {"sizes_of_spin_moments_μB": {"Co": {"from": 0.74, "to": 0.9}}, "net_spin_moment_μB_per_formula_unit": 1.48}, "without_it_on_the_same_k_points": {"sizes_of_spin_moments_μB": {"Co": {"from": 0.75, "to": 0.9}}, "net_spin_moment_μB_per_formula_unit": 1.48}, "list_of_orders": [{"order": "parallel spins", "energy_meV_per_magnetic_atom": 0}, {"order": "spins opposed in none of the Co1–Co2 pairs at 2.69 Å, none of the Co2–Co2 pairs at 3.88 Å, none of the Co1–Co2 pairs at 5.25 Å and all at 6.95 Å", "energy_meV_per_magnetic_atom": 1.8}, {"order": "spins opposed in none of the Co1–Co2 pairs at 2.69 Å, none of the Co2–Co2 pairs at 3.88 Å, all of the Co1–Co2 pairs at 5.25 Å and all at 6.95 Å", "energy_meV_per_magnetic_atom": 2.7}]}, "ground_state": {"method": "r²SCAN", "program": "dft", "energy_above_hull_meV_per_atom": 35}, "notes_on_the_results": {"notes": ["By their coarse meshes of k-points, the list's energies can be several meV off.", "The polarisation is averaged over about 0.1 eV, and is negative since it favours the minority spin.", "The magnetic order is undecided, since the lowest states are too close to rank with confidence. One of them has opposed spins and no net moment, and the values are for another.", "This is the lowest state found from 14 collinear starts. The list's distances and energies, per Co, are from rougher runs with fewer k-points, on the structure relaxed from parallel spins. With the two compared states relaxed and with the full k-points, the best other state lies 0.4 meV per Co higher. The list leaves out further states, from +4.2 up."]}}